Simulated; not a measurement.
{"formula": "Sc4TaCo5", "space_group": "P4/mmm", "property": "altermagnetism and spin splitting", "method": {"name": "r²SCAN", "program": "dft", "known_error": "Its classing of a given order agreed with a second analysis for all 137 antiferromagnets in our tests, so it is as sure as the calculated order and structure."}, "notes": ["The values leave out spin–orbit coupling.", "The remaining notes are on the crystal's structure and ground state.", "r²SCAN puts the magnetic metals Cr, Fe and Co too low in energy beside many of their compounds, so one that has been made can seem unstable, most of all where that element is among its competing phases.", "r²SCAN can give a metal moments that are too large, or that the real one lacks, and can choose the wrong order."], "caution": "The crystal's structure or ground state is in some doubt; see the notes after the results.", "structure": {"cell": {"a": 3.119, "c": 15.793}, "sites": [["Sc", "2g", 0, 0, 0.2017], ["Sc", "2g", 0, 0, 0.4004], ["Ta", "1a", 0, 0, 0], ["Co", "1d", 0.5, 0.5, 0.5], ["Co", "2h", 0.5, 0.5, 0.0881], ["Co", "2h", 0.5, 0.5, 0.2979]], "relaxed_in": "r²SCAN", "starting_structure": "a calculated one from the Alexandria database"}, "values": {"is_altermagnet": false, "largest_spin_moment_within_a_sphere_μB": 1.39}, "ground_state": {"method": "r²SCAN", "program": "dft", "energy_above_hull_meV_per_atom": 16, "magnetic_order": "antiferromagnetic", "kind_of_order_is_decided_in_this_method": false}, "notes_on_the_results": {"notes": ["In the calculated order, spins are opposed in all of the Co2–Co2 pairs at 2.78 Å and in none of the Co1–Co1 pairs at 3.12 Å. An element's sites are numbered as they come in the structure. The real crystal's pattern can be another.", "It isn't an altermagnet, since a translation takes one spin's atoms to the other's, which makes the two spins' bands the same at every k-point. None of the orders that were searched is one.", "The remaining notes are on the crystal's structure and ground state.", "The magnetic order is undecided, since the lowest states are too close to rank with confidence."]}}